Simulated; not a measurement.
{"formula": "MnPtO4", "space_group": "Cmmm", "property": "relaxed structure and formation energy", "method": {"name": "r²SCAN+U (U = 1.7 eV on Mn)", "program": "our DFT code", "known_error": "On oxides and halides with a U in our tests, it missed measured formation enthalpies by 0.03 eV per atom and volumes by 1% on average. Its competing phases and elements may have used any of our builds. Put on one zero, their energies agreed within 0.13 meV per atom in nine of ten, but about one magnetic run in fifty ended in another state."}, "notes": ["The values with spin–orbit coupling rest on a further run, with no atom moved and the spins started along c. All the others leave it out. In our tests on six compounds, our DFT code and VASP differed by 0.01 eV per atom on average in the coupling's effect on the formation energy.", "The hull is built from a list of measured and predicted phases of these elements, in the same method. Most of those were relaxed by a learned potential and then loosely by DFT, which in a few left the potential's cell as it was.", "The energies of the metals with a U, and of O₂, F₂ and Cl₂, each have a shift that is fitted to measured formation enthalpies.", "The states at the Fermi level are averaged over about 0.1 eV.", "A label such as O1 counts that element's sites, in the structure's order.", "The formation energy is relative to Mn's fitted energy, fcc Pt and O₂'s fitted energy.", "r²SCAN+U can choose the wrong magnetic order, or give one to a crystal that really has none."], "caution": "Some of these results are doubtful; see the notes after them.", "values": {"formation_energy_eV_per_atom": -1.259, "energy_above_hull_meV_per_atom": 20, "band_gap_eV": 0.0, "states_at_fermi_level_per_eV_per_atom": 0.19, "unenhanced_sommerfeld_coefficient_mJ_per_K2_per_mol_of_atoms": 0.45, "density_g_per_cm3": 8.56, "volume_Å3_per_atom": 10.16, "magnetic_order": "ferromagnetic", "kind_of_order_is_decided_in_this_method": false, "net_moment_μB_per_formula_unit": 3.17, "formation_energy_with_spin_orbit_eV_per_atom": -1.278, "band_gap_with_spin_orbit_eV": 0.0, "states_at_fermi_level_with_spin_orbit_per_eV_per_atom": 0.19, "dimensions_of_bonding": 3, "is_polar": false, "nearest_neighbours_Å": {"Mn–O": 1.89, "Pt–O": 1.98}, "neighbours": {"Mn": "6 O (2 at 1.89 and 4 at 1.93 Å) [MnO₆ octahedron, angles 75 to 105°]", "Pt": "6 O at 1.98 Å [PtO₆ octahedron, angles 79 to 101°]", "O1": "2 Mn at 1.93 Å and 1 Pt at 1.98 Å", "O2": "1 Mn at 1.89 Å and 2 Pt at 1.98 Å"}, "shortest_distances_of_other_pairs_Å": {"Mn–Mn": 3.05, "Pt–Pt": 3.05, "Mn–Pt": 3.51}, "lowest_mixture_of_other_formulas": [{"formula": "MnO2", "space_group": "P4_2/mnm", "share_of_atoms": 0.5, "formation_energy_eV_per_atom": -1.836, "structure_is_from": "the Materials Project"}, {"formula": "PtO2", "space_group": "Pnnm", "share_of_atoms": 0.5, "formation_energy_eV_per_atom": -0.724, "structure_is_from": "the Materials Project"}], "energy_above_that_mixture_meV_per_atom": 20}, "structure": {"cell": {"a": 6.318, "b": 6.32, "c": 3.052}, "sites": [["Mn", "2a", 0, 0, 0], ["Pt", "2c", 0.5, 0, 0.5], ["O", "4h", 0.1867, 0, 0.5], ["O", "4i", 0, 0.2997, 0]], "relaxed_in": "r²SCAN+U (U = 1.7 eV on Mn)", "before_relaxation": {"source": "a calculated one, made by putting other elements into a structure from the Materials Project or the Crystallography Open Database and relaxing it with the learned potential PET-OMat", "space_group": "Cmmm", "cell": {"a": 6.381, "b": 6.497, "c": 3.102}, "sites": [["Mn", "2a", 0, 0, 0], ["Pt", "2c", 0.5, 0, 0.5], ["O", "4h", 0.1888, 0, 0.5], ["O", "4i", 0, 0.3048, 0]]}}, "notes_on_the_results": {"notes": ["A learned potential took the relaxation's first steps, and DFT finished it. Its relaxation looked for no distortion of lower symmetry, except any that an order of spins or orbitals brings. A separate calculation of its harmonic phonons, in the same method, gave an imaginary mode. That may mean that the crystal would distort at 0 K, but in a metal or a magnet it can also be only an error of that calculation. These values are for the structure as given.", "Through its 6 O, Mn shares edges with 2 Mn, and corners with 8 Pt. Through its 6 O, Pt shares edges with 2 Pt, and corners with 8 Mn.", "Another structure of this formula, one from Alexandria in space group I4_1md, lies 1 meV per atom below the crystal, which counts as a tie, and has nearly the same volume.", "The magnetic order is undecided, since the lowest states are too close to rank with confidence.", "Occupations of the d shells' natural orbitals, out of 1 for each spin, with U = 1.7 eV on Mn: Mn, majority 0.99 × 3, 0.58, 0.48 and minority 0.28 × 2, 0.16, 0.13, 0.06.", "The electrons with a U may settle in several states, and this is the lowest that a search found in this cell.", "Its electrons could fill whole bands, but these overlap the next by at least 0.92 eV.", "The crystal comes out as a metal with its U, which suits insulators: a U favours moments, and an order of charges or orbitals that would open a gap can be missed."]}, "run_times": {"relaxation_and_ground_state": ["Our DFT code, r²SCAN+U single point, 20 runs: from 3 s (6 atoms, 72 k-points, spin-polarised, light settings) to 43 s (6 atoms, 1,440 k-points, spin-polarised) on 4 vCPUs, summing to 5.1 min.", "Our DFT code, r²SCAN+U single point (12 atoms, 160 k-points, spin-polarised, light settings): 4 s on one H100 GPU.", "Our DFT code, r²SCAN+U single point, 2 runs (spin-polarised, light settings): 5 s (12 atoms, 160 k-points) and 9 s (24 atoms, 96 k-points) on 16 vCPUs.", "Our DFT code, r²SCAN+U search for the lowest filling of the orbitals, 2 runs (6 atoms, 54 k-points, spin-polarised, light settings): 4 to 8 s each on 4 vCPUs.", "Our DFT code, r²SCAN+U relaxation, 2 runs (spin-polarised, 6 steps): 15 s (6 atoms, 576 k-points) and 30 s (12 atoms, 288 k-points) on 4 vCPUs (Intel Xeon).", "Our DFT code, r²SCAN+U single point with band energies (6 atoms, 1,440 k-points, bands at 527 k-points, spin-polarised): 31 s on 4 vCPUs (Intel Xeon 6975P-C).", "Our DFT code, r²SCAN+U single point with density of states (6 atoms, 432 k-points, 3,456-point k-mesh for the density of states, spin-polarised): 12 s on 16 vCPUs (Intel Xeon).", "Our DFT code, r²SCAN+U+SOC single point with density of states (6 atoms, 432 k-points, 3,456-point k-mesh for the density of states): 36 s on 16 vCPUs (AMD EPYC).", "Together these used 43 vCPU-minutes and 4 s of an H100."]}}